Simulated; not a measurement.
{"formula": "YSc3S4", "space_group": "Cmmm", "property": "plasma frequency and Fermi velocity", "method": {"name": "r²SCAN", "program": "The DFT code and BoltzTraP2 26.3.1", "known_error": "In our tests on 28 metals, its plasma frequencies missed the measured ones by 13% in the median and were mostly too high, most of all in the magnets Fe and FeSn, at 1.7 and 2.6 times the measured."}, "notes": ["BoltzTraP2 interpolated the bands from 1547 irreducible k-points. The sums over the Fermi surface are at 300 K, without spin–orbit coupling. The plasma frequency is Drude's, unscreened. All electrons are taken to have one mean free path λ, which isn't calculated. Correlations that make electrons heavier are left out."], "values": {"plasma_frequency_eV": 5.93, "rms_fermi_velocity_1e5_m_per_s": 7.01, "resistivity_times_mean_free_path_1e-16_ohm_m2": 10.4, "lowest_plasma_frequency_eV": 5.89, "highest_plasma_frequency_eV": 5.97, "resistivity_times_mean_free_path_along_best_axis_1e-16_ohm_m2": 10.3, "resistivity_times_mean_free_path_along_worst_axis_1e-16_ohm_m2": 10.5}, "structure": {"cell": {"a": 7.486, "b": 10.59, "c": 3.746}, "sites": [["Y", "2a", 0, 0, 0], ["Sc", "2b", 0.5, 0, 0], ["Sc", "4f", 0.25, 0.25, 0.5], ["S", "4h", 0.2612, 0, 0.5], ["S", "4i", 0, 0.2556, 0]], "relaxed_in": "r²SCAN", "starting_structure": "a calculated one from the Alexandria database"}, "ground_state": {"method": "r²SCAN", "program": "dft", "energy_above_hull_meV_per_atom": 28, "magnetic_order": "none"}, "notes_on_the_results": {"notes": ["The plasma frequency is 5.97 eV along c, 5.93 along b and 5.89 along a, with a root mean square of 5.93. On their own k-mesh, these sums have 0.51 states per eV and atom at the Fermi level.", "The resistivity times λ is 10.3 × 10⁻¹⁶ Ω m² along c, 10.3 along b and 10.5 along a, with a harmonic mean of 10.4."]}, "run_times": {"this_property": ["r²SCAN single point with band energies (8 atoms, 324 k-points, bands at 100 k-points): 16 s on 4 vCPUs (AMD EPYC).", "r²SCAN single point with band energies, 6 runs (8 atoms, 324 k-points): from 8 s (bands at 235 k-points) to 16 s (bands at 1,547 k-points) on 16 vCPUs (AMD EPYC), summing to 66 s.", "BoltzTraP2, band interpolation and Boltzmann transport, 4 runs (8 atoms, 6 bands): from 9 s (100 irreducible k-points) to 27 s (1,547 irreducible k-points) on 4 vCPUs (AMD EPYC), summing to 60 s.", "Together these used 23 vCPU-minutes."]}}